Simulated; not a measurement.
{"formula": "Tc", "space_group": "P6_3/mmc", "property": "sound speeds, the Debye temperature, and rough estimates of the thermal conductivity", "method": {"name": "Christoffel's equation for sound, starting from the crystal as relaxed in revPBE", "program": "dft", "run_in": "revPBE", "by_quantity": ["Debye temperature, longitudinal speed of sound, transverse speed of sound: revPBE, from the elastic constants"], "in_general": "The elastic constants, from strained cells in the ground state's own method, give the speeds and the Debye temperature. Cahill's model gives the conductivity of a glass, and Slack's formula a rough one for the crystal, with no scattering calculated and the anharmonicity guessed from Poisson's ratio. In our test on 51 measured crystals, with r²SCAN's elastic constants, Slack's was typically off by a factor of 2.6, either way. The ground state's own program gives the stresses. Our own scripts fit the elastic constants to them, and apply the published formulas."}, "structure": {"cell": {"a": 2.761, "c": 4.416}, "sites": [["Tc", "2c", "1/3", "2/3", 0.25]], "relaxed_in": "revPBE", "starting_structure": "a measured one from the Crystallography Open Database"}, "values": {"longitudinal_sound_speed_of_a_polycrystal_in_km/s": 6.44, "shear_sound_speed_of_a_polycrystal_in_km/s": 3.41, "Debye_mean_of_the_sound_speeds_in_km/s": 3.81, "highest_sound_speed_in_any_direction_in_km/s": 6.9, "lowest_sound_speed_in_any_direction_in_km/s": 3.23, "acoustic_impedance_of_a_polycrystal_in_MRayl": 71.9, "Debye_temperature_from_the_elastic_constants_in_K": 464, "least_lattice_thermal_conductivity_at_300_K_by_Cahill's_model_in_W/(m_K)": 1.05, "lattice_thermal_conductivity_at_300_K_by_Slack's_formula_in_W/(m_K)": null}, "notes_on_the_results": {"notes": ["Sound, from the elastic constants by the DFT code's revPBE: in a polycrystal 6.44 km/s lengthwise and 3.41 in shear, from a bulk modulus of 290 GPa, a shear modulus of 130 GPa and a density of 11.16 g/cm³. Its acoustic impedance is 71.9 MRayl.", "The three waves' speeds in km/s are 6.49, 3.34 and 3.23 along a; 6.90, 3.23 and 3.23 along c. Over all directions they range from 3.23 to 6.90.", "Debye temperature: 464 K, from a mean speed of 3.81 km/s, which is over the single crystal's directions and weights the slowest waves most.", "Cahill's model gives 1.05 W/(m K) at 300 K for the conductivity that its lattice would have as a glass, which is roughly the least that it could have.", "In revPBE it is a metal, whose electrons carry and scatter heat, so Slack's estimate is left out."]}, "run_times": {"this_calculation": ["revPBE relaxation in a fixed cell for the elastic constants, 2 runs (2 atoms, 15,979 k-points, 1 step): 7 to 8 s each on 4 vCPUs (AMD EPYC).", "revPBE relaxation in a fixed cell for the elastic constants, 2 runs (2 atoms, 15,979 k-points): 67 s (10 steps) and 71 s (8 steps) on 16 vCPUs (AMD EPYC).", "Together these used 38 vCPU-minutes."]}}